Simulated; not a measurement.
{"formula": "Ru2CrGa", "space_group": "P4/mmm", "property": "relaxed structure and formation energy", "method": {"name": "r²SCAN", "program": "dft", "known_error": "On magnetic metals in our tests, it missed measured formation enthalpies by 0.08 eV per atom and volumes by 2% on average. Its competing phases and elements may have used any of our builds. Put on one zero, their energies agreed within 0.13 meV per atom in nine of ten, but about one magnetic run in fifty ended in another state."}, "notes": ["A learned potential took the relaxation's first steps, and DFT finished it. No distortion of lower symmetry was looked for, except any that an order of spins or orbitals brings, so the crystal may be unstable against one.", "The hull is built from a list of measured and predicted phases of these elements, in the same method. Most of those were relaxed by a learned potential and then loosely by DFT, which in a few left the potential's cell as it was.", "In our tests the cohesive energies of 22 transition metals missed by 0.4 eV per atom on average, and a compound carries its elements' errors in proportion.", "The states at the Fermi level are averaged over about 0.1 eV.", "r²SCAN puts the magnetic metals Cr, Fe and Co too low in energy beside many of their compounds, so one that has been made can seem unstable, most of all where that element is among its competing phases. In our tests, the formation energies of CoSb, Co₂P, Zr₂Co, HfCo₂, FeGe, FeSi and Cr₃Si lay about 0.1 to 0.2 eV per atom above measured ones, but those of Pt's alloys with Cr or Fe (CrPt₃, FePt, FePt₃ and Fe₃Pt) lay about as far below.", "r²SCAN can give a metal moments that are too large, or that the real one lacks, and can choose the wrong order."], "caution": "Some of these results are doubtful; see the notes after them.", "values": {"formation_energy_eV_per_atom": -0.191, "energy_above_hull_meV_per_atom": 16, "cohesive_energy_eV_per_atom": 4.92, "band_gap_eV": 0.0, "states_at_fermi_level_per_eV_per_atom": 0.44, "unenhanced_sommerfeld_coefficient_mJ_per_K2_per_mol_of_atoms": 1.04, "density_g_per_cm3": 10.16, "volume_Å3_per_atom": 13.23, "magnetic_order": "antiferromagnetic", "kind_of_order_is_decided_in_this_method": false, "net_moment_μB_per_formula_unit": 0.0, "dimensions_of_bonding": 3, "is_polar": false, "nearest_neighbours_Å": {"Ru–Cr": 2.57, "Ru–Ga": 2.6}, "neighbours": {"Ru": "4 Cr at 2.57 Å, 4 Ga at 2.60 Å and 6 Ru (1 at 2.96, 4 at 2.97 and 1 at 3.06 Å)", "Cr": "8 Ru at 2.57 Å, 4 Cr at 2.97 Å and 2 Ga at 3.01 Å", "Ga": "8 Ru at 2.60 Å, 4 Ga at 2.97 Å and 2 Cr at 3.01 Å"}, "lowest_mixture_of_other_formulas": [{"formula": "CrRu4Ga3", "space_group": "I4/mmm", "share_of_atoms": 0.667, "formation_energy_eV_per_atom": -0.276, "structure_is_from": "Alexandria"}, {"formula": "Cr", "share_of_atoms": 0.167}, {"formula": "Ru", "share_of_atoms": 0.167}], "energy_above_that_mixture_meV_per_atom": -7}, "structure": {"cell": {"a": 2.965, "c": 6.018}, "sites": [["Ru", "2g", 0, 0, 0.2458], ["Cr", "1c", 0.5, 0.5, 0], ["Ga", "1d", 0.5, 0.5, 0.5]], "relaxed_in": "r²SCAN", "before_relaxation": {"source": "a calculated one from the Open Quantum Materials Database", "space_group": "P4/mmm", "cell": {"a": 2.978, "c": 6.072}, "sites": [["Ru", "2g", 0, 0, 0.2438], ["Cr", "1c", 0.5, 0.5, 0], ["Ga", "1d", 0.5, 0.5, 0.5]]}}, "notes_on_the_results": {"notes": ["The formation energy is relative to hcp Ru, antiferromagnetic bcc Cr and α-Ga.", "The crystal lies 16 meV per atom above another structure of this formula, one from the Materials Project in space group Fm-3m. That structure has a formation energy of −0.207 eV per atom and 13.2 Å³ per atom, and is listed with 4 atoms in its primitive cell. On its own mesh of k-points, that structure's gap is zero in r²SCAN.", "The magnetic order is undecided, since the lowest states are too close to rank with confidence.", "In its magnetic order, a distortion shifts atoms by up to 0.02 Å, which is averaged out in the structure that is given."]}, "run_times": {"relaxation_and_ground_state": ["The learned potential PET-OMat, first guess at the structure, which DFT may not use (4 atoms): 11 s on 4 vCPUs (AMD EPYC).", "r²SCAN single point, 14 runs: from 5 s (4 atoms, 192 k-points, spin-polarised) to 18 s (8 atoms, 256 k-points, spin-polarised, light settings) on 4 vCPUs (AMD EPYC), summing to 2.2 min.", "r²SCAN single point, 8 runs (spin-polarised): from 8 s (16 atoms, 180 k-points, light settings) to 61 s (16 atoms, 1,024 k-points) on 16 vCPUs (AMD EPYC), summing to 3.0 min.", "r²SCAN relaxation (4 atoms, 726 k-points, spin-polarised, 5 steps): 11 s on 4 vCPUs (AMD EPYC).", "r²SCAN relaxation, 6 runs (spin-polarised, 5 steps): from 9 s (8 atoms, 400 k-points) to 30 s (16 atoms, 210 k-points) on 16 vCPUs (AMD EPYC), summing to 1.8 min.", "r²SCAN single point (4 atoms, 512 k-points, spin-polarised, light settings): 11 s on 4 vCPUs (AMD EPYC).", "r²SCAN single point with band energies (16 atoms, 1,024 k-points, bands at 184 k-points, spin-polarised): 82 s on 16 vCPUs (AMD EPYC).", "Together these used 1.8 vCPU-hours."]}}